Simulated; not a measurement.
{"what": "the Si 2p, O 1s and Ti 2p XPS lines at a defect", "defect": "Si in place of Hf", "place": "2.0 Å from the electrode's outer plane at interface 1", "stack": "orthorhombic Hf₀.₅Zr₀.₅O₂ between TiN(111) electrodes with 5.6 more O per nm²", "series": ["XPS lines: Si in place of the oxide's cation, in a stack of orthorhombic Hf₀.₅Zr₀.₅O₂ between TiN(111) electrodes with 5.6 more O per nm², by its depth", "XPS lines: Si in place of the oxide's cation at the interface, for orthorhombic Hf₀.₅Zr₀.₅O₂ between electrodes, by the electrode"], "model": "The clean cell has 374 atoms and an area of 160 Å², with sides of 15.2 and 10.5 Å. It repeats the electrode and the oxide with no vacuum, so it's a shorted capacitor with two interfaces, whose outer planes of metal are 18.1 Å apart. The electrode is 7 atomic planes of rock-salt TiN(111), ending in Ti. It's strained by +1.6% and +1.3% in the plane, to fit the oxide, which has r²SCAN's lattice. The oxide has 9 O atoms beyond its formula for each interface. Its interior is polarised across the layers, from interface 2 towards interface 1, and its planes of Hf and Zr alternate. From interface 1 to 2, its planes of 12 cations have 20, 24, 25, 24, 24, 24 and 21 O atoms before, between and after them. The oxide's first layer at interface 1 is polarised the other way, which makes a head-to-head wall about 5 Å in, with an extra O atom. The learned potential PET-MAD annealed its faces from 2200 K, with springs that kept the electrode whole and the layers from mixing. r²SCAN took the lowest of 3 such stacks, tried 14 local disturbances on it (none of the last round lowered it by over 0.06 eV), and relaxed its atoms and period. It is one model, and a real interface has many structures. The Zr atoms at the head-to-head wall can trap electrons, which then count in the charge state of a defect beside them.", "method": "XPS binding energies by ΔSCF in VASP 6.6.1, with plane waves to 420 eV and PAW potentials, in the meta-GGA r²SCAN, the meta-GGA LAK and the GGA PBEsol, each self-consistent. A binding energy is the total energy with one core electron taken from one atom, less the ground state's, with the atoms held. The valence electrons relax about the hole. The hole is spherical and has no spin, and the other core electrons are frozen, so there are no multiplets, spin–orbit splittings, satellites or widths. The structures were relaxed beforehand in our DFT code's r²SCAN. The runs have the one k-point (¼, ¼, 0), 0.2 eV of Gaussian smearing and no spin. The electron goes to the Fermi level, so the cell stays neutral. The hole's periodic images are removed by this study's own model of a Gaussian charge between grounded plates, with the oxide's calculated optical permittivity. The metal's electrons screen the hole, partly on its own atom, whose gain is counted in the bands within about 1 eV of the Fermi level. Holes are made only in the metal and within about 5.5 Å of it, since in so small a cell a further one and its images can pull the oxide's conduction band down to the Fermi level. The defect has the lowest form that a search found near its site, from starts that were built by rule or proposed by learned potentials. It's named as it was built, and its bonds show what it became. Only a few of the added and near atoms have a hole. Most near ones were picked for a bond to an added atom or for the largest change of their potential in our DFT code, so they aren't typical. The Fermi level sets its charge. Its own images are removed by that model too, with the static permittivity and a charge that is fitted to the far atoms' levels. The PAW files are Hf_sv_GW, N, O, Si_GW, Ti_sv and Zr_sv. Where mixing didn't settle, a run went on by direct minimisation, and any error from FEXCP is that first try's.", "known_errors": "Against measurements, this study's HSE06 values (r²SCAN's at metals) were off on average by 0.32 eV (28.4%) in 55 shifts of atoms at interfaces or defects (with the right sign in 50 of the 51 of 0.3 eV or more), 0.33 eV (12.1%) in 16 shifts between layers (with the right sign in 16 of the 16 of 0.3 eV or more) and 0.42 eV (42% of a typical shift of 1 eV) in 38 lines counted from another element's or from a metal's Fermi level. Our marks are 25% with nine right signs in ten for each of the first two groups, and 0.5 eV for the third. By those, the first misses. Without GeO₂'s values, whose miss led us to change Ge's PAW file, the first group was 0.29 eV (26.6%) off, and the first misses. 49 more measured values have no calculated one. A measured peak's assignment to a bonding is itself often inferred, and some were measured on another shell, as Ga's and Ge's 3d. Of the shifts in the first two groups, Si's 36 were 0.20 eV (10.8%) off; O's 12 were 0.50 eV (32.1%) off. As a test of the frozen core, HSE06's shifts between gas molecules were set against all-electron ΔSCF in PySCF: Si 2p was, on average over 5 shifts, 0.26 eV (12%) too large; O 1s was, on average over 15 shifts, 0.02 eV (1%) off; Ti 2p was, in one shift, 0.29 eV (7%) too large. The oxide's binding energies include this model's interface dipole, and are probably too high: against 18 measurements, such stacks' barriers for electrons in our DFT code's HSE06 were 0.8 eV off on average (25%) with oxidised interfaces and 1.3 eV (42%) with stoichiometric ones, mostly too low. In r²SCAN, in two stacks on Ru, a 4 × 4 mesh of k-points lowered the metal's line by 0.12 to 0.13 eV, which can be most of a metal atom's shift, and six of the oxide's by up to 0.06 eV (6% of a shift of 1 eV). In four stacks, twice the area moved eight of the oxide's lines by −0.07 to +0.12 eV. It raised most those whose hole draws part of an electron into the oxide, as happens where the barrier is low. ", "notes": ["With the defect, Si375 lies 1.5 Å from the site of Hf163, on which it was put; 5 bonds beyond the defect's own atoms have formed or broken, so the changes include a rearrangement of the stack.", "The oxide's first layer at interface 1 is polarised the other way, which makes a head-to-head wall about 5 Å in, with an extra O atom. The Zr atoms at the head-to-head wall can trap electrons, which then count in the charge state of a defect beside them.", "No value is given where the hole and its periodic images pull an empty level of the oxide down to the Fermi level, and so draw electrons from the metal, which sudden photoemission need not do. That is so in r²SCAN, LAK and PBEsol for O186 in the clean stack, O174 in the clean stack, O165 in the clean stack and O165 with the defect."], "conventions": "A shift is positive where the binding energy is higher, and counts from a layer's mean line in the clean stack: O 1s from that of the orthorhombic Hf₀.₅Zr₀.₅O₂ and Ti 2p from that of the electrode. A mean line is that of the layer's regular inner atoms, with their mean initial state and the mean screening of up to three of them. In the oxide they are those 3 to 5.5 Å from the metal, which screens them more than it would a thick film, and so unevenly that this zero is uncertain by a few tenths of an eV. A shift's initial-state part is that of the core's Kohn–Sham level in the ground state, and its final-state part is the rest, which comes from how the hole is screened. Each binding energy is calculated as a difference from the same line in a gas, and put on an absolute scale by the measured Si 2p at 107.3 eV in SiH₄ (as given in Ozaki, arXiv:1607.05544, 2016), O 1s at 539.9 eV in H₂O (as given in Huang, J. Chem. Theory Comput., 20, 7990, 2024) and Ti 2p₃/₂ at 465.4 eV in TiCl₄ (as given in Kahk, Faraday Discuss., 236, 364, 2022). A shift uses no measured value. Bader charges are our DFT code's, in r²SCAN, without the hole. Atoms keep their numbers in the clean stack. A depth counts from the plane that divides two layers, which an interface's own atoms can lie on either side of. Added atoms follow the last. A change is an atom's binding energy with the defect, less its own in the clean stack. Places in Å count from the defect's centre, with z across the layers.", "mean_lines_of_the_clean_stack": [{"line": "Ti 2p", "layer": "electrode", "inner_atoms": 40, "of_which_a_hole_counts_in_the_mean": 1, "shift_eV": "the zero", "Ti 2p₃/₂ binding energy from the Fermi level, eV": {"r²SCAN": 455.15, "LAK": 455.02, "PBEsol": 455.59}, "standard_deviation_of_their_initial_state_shifts_in_PBEsol_eV": 0.03}, {"line": "O 1s", "layer": "orthorhombic Hf₀.₅Zr₀.₅O₂", "inner_atoms": 49, "of_which_a_hole_counts_in_the_mean": 1, "shift_eV": "the zero", "O 1s binding energy from the Fermi level, eV": {"r²SCAN": 531.78, "LAK": 531.75, "PBEsol": 531.77}, "standard_deviation_of_their_initial_state_shifts_in_PBEsol_eV": 0.37, "part of the line that is screening by the other layers, in the continuum model, eV": -0.31}], "the_same_atoms_in_the_clean_stack": [{"atom": "O165", "place": "3.8 Å into the orthorhombic Hf₀.₅Zr₀.₅O₂ from the electrode's outer plane at interface 1", "bonds_angstrom": {"Hf163": 2.102, "Zr190": 2.126, "Hf154": 2.141, "Zr199": 2.22}, "bader_charge": -1.36}, {"atom": "Ti139", "place": "in the electrode's outer plane at interface 1", "bonds_angstrom": {"N114": 2.027, "N119": 2.064, "N118": 2.08, "O365": 2.129, "O358": 2.131, "O141": 2.468}, "bader_charge": 1.74, "Ti 2p shift, eV": {"r²SCAN": -0.28, "LAK": -0.31, "PBEsol": -0.24}, "parts_of_PBEsol's_shift_eV": {"initial_state": -0.04, "final_state": -0.2}, "Ti 2p₃/₂ binding energy from the Fermi level, eV": {"r²SCAN": 454.87, "LAK": 454.71, "PBEsol": 455.36}}], "with_the_defect": [{"place": "2.0 Å into the orthorhombic Hf₀.₅Zr₀.₅O₂ from the electrode's outer plane at interface 1", "new_bonds_angstrom": {"Ti136–Si375": 2.5, "Ti139–Si375": 2.55, "Hf161–O365": 2.05, "Hf164–O358": 2.49, "O167–Si375": 1.78, "O365–Si375": 1.66}, "broken_bonds_angstrom": {"Ti135–O149": 2.89, "Ti136–O365": 3.43, "Ti139–O365": 3.06}, "atoms_with_a_hole": [{"atom": "Si375", "which": "added", "place": "2.0 Å into the orthorhombic Hf₀.₅Zr₀.₅O₂ from the electrode's outer plane at interface 1", "bonds_angstrom": {"O365": 1.663, "O167": 1.78, "Ti136": 2.502, "Ti139": 2.545}, "bader_charge": 0.82, "Si 2p binding energy from the Fermi level, eV": {"r²SCAN": 100.13, "LAK": 100.18, "PBEsol": 100.25}, "its_gain_of_electrons_with_the_hole_in_r²SCAN": 0.0}, {"atom": "O165", "which": "3.3 Å from the defect's centre", "place": "3.9 Å into the orthorhombic Hf₀.₅Zr₀.₅O₂ from the electrode's outer plane at interface 1", "bonds_angstrom": {"Zr190": 2.036, "Hf154": 2.041, "Zr199": 2.1}, "bond_angles_degrees": [111, 111, 114], "bader_charge": -1.28}, {"atom": "Ti139", "which": "bonded to the added Si", "place": "in the electrode's outer plane at interface 1", "bonds_angstrom": {"N114": 2.034, "N118": 2.045, "N119": 2.079, "O358": 2.369, "Si375": 2.545}, "bader_charge": 1.49, "Ti 2p shift, eV": {"r²SCAN": -0.77, "LAK": -0.78, "PBEsol": -0.76}, "parts_of_PBEsol's_shift_eV": {"initial_state": -0.73, "final_state": -0.03}, "Ti 2p₃/₂ binding energy from the Fermi level, eV": {"r²SCAN": 454.38, "LAK": 454.25, "PBEsol": 454.84}, "change_eV": {"r²SCAN": -0.49, "LAK": -0.47, "PBEsol": -0.52}, "parts_of_PBEsol's_change_eV": {"initial_state": -0.69, "final_state": 0.17}}], "near_atoms_angstrom": {"Si375": [0.0, 0.0, 0.0], "O365": [-1.22, -1.13, -0.04], "O167": [0.74, -0.23, 1.6], "Ti136": [-0.35, 1.64, -1.85], "Ti139": [1.1, -1.04, -2.05], "Hf153": [2.23, -1.66, 0.52], "Ti135": [-1.92, -0.93, -1.99], "O186": [-1.92, -0.47, 2.24], "O141": [3.02, 0.05, -0.5], "O362": [1.28, 2.71, -0.79], "O358": [1.05, -3.01, -0.72], "O165": [1.0, 2.5, 1.89], "N119": [1.11, 0.76, -3.08], "O150": [-2.03, 2.58, -0.77], "Zr197": [-0.3, -1.52, 3.01], "O166": [0.88, -2.83, 1.78], "Hf161": [-2.92, -1.86, 0.83]}, "PBEsol's initial-state changes of the near atoms' lines, with no hole, eV": {"O365 1s": -0.4, "O167 1s": 0.15, "Ti136 2p": -0.1, "Ti139 2p": -0.69, "Hf153 4f": -0.37, "Ti135 2p": -0.22, "O186 1s": -0.88, "O141 1s": -0.22, "O362 1s": -0.36, "O358 1s": -0.12, "O165 1s": -0.71, "N119 1s": 0.0, "O150 1s": -0.66, "Zr197 3d": 0.18, "O166 1s": -0.26, "Hf161 4f": -0.2}}], "median minutes for one hole on 32 CPUs, with each functional starting from the last one's orbitals": {"PBEsol": 21.8, "r²SCAN": 18.1, "LAK": 20.8}, "run_times": ["single points of the ground state in VASP, in PBEsol, then r²SCAN, then LAK, 2 runs (374 atoms): 4,147 to 4,543 s each on 32 vCPUs (AMD EPYC).", "single points with a core hole in VASP, in PBEsol, then r²SCAN, then LAK, 9 runs (374 atoms): 2,903 to 10,112 s each on 32 vCPUs (AMD EPYC, Intel Xeon)."]}